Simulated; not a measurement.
{"formula": "Ti3Co4Ga", "space_group": "R-3m", "property": "magnetic ground state among collinear orders", "method": {"name": "r²SCAN", "program": "dft", "known_error": "On metals of V to Ni other than oxides and halides in our tests, it told rightly whether a magnet has a net moment or is an antiferromagnet in 82 of 96, made strong magnets' net moments 14% too large on average, and gave moments to 13 of 22 that have no magnetic order. Its competing phases and elements may have used one too. Put on one zero, their energies agreed within 0.13 meV per atom in nine of ten, but about one magnetic run in fifty ended in another state."}, "notes": ["The moments are spins alone, and a site's is that within a sphere whose radius is about 0.4 of its atom's shortest bond.", "A label such as Ti1 counts that element's sites, in the structure's order.", "The polarisation is averaged over about 0.1 eV.", "r²SCAN can give a metal moments that are too large, or that the real one lacks, and can choose the wrong order."], "caution": "Some of these results are doubtful; see the notes after them.", "structure": {"cell": {"a": 4.156, "c": 20.525}, "sites": [["Ti", "3a", 0, 0, 0], ["Ti", "6c", 0, 0, 0.2458], ["Co", "6c", 0, 0, 0.1225], ["Co", "6c", 0, 0, 0.3733], ["Ga", "3b", 0, 0, 0.5]], "relaxed_in": "r²SCAN", "starting_structure": "a calculated one from the Alexandria database"}, "values": {"magnetic_order": "ferromagnetic", "kind_of_order_is_decided_in_this_method": true, "net_moment_μB_per_formula_unit": 3.0, "magnetisation_T": 0.34, "site_moments_μB": {"Ti1": -0.35, "Ti2": -0.29, "Co1": 1.11, "Co2": 1.29}, "spin_polarisation_at_fermi_level_percent": 100, "whole_band_gap_of_the_insulating_spin_eV": 0.7, "list_of_orders": [{"order": "parallel spins", "energy_meV_per_magnetic_atom": 0}, {"order": "spins opposed in all of the Co2–Co2 pairs at 2.91 Å, none of the Co1–Co2 pairs at 2.94 Å and none of the Co1–Co1 pairs at 3.01 Å", "energy_meV_per_magnetic_atom": 64}, {"order": "spins opposed in none of the Co2–Co2 pairs at 2.91 Å, none of the Co1–Co2 pairs at 2.94 Å and all of the Co1–Co1 pairs at 3.01 Å", "energy_meV_per_magnetic_atom": 65}]}, "ground_state": {"method": "r²SCAN", "program": "dft", "energy_above_hull_meV_per_atom": 0}, "notes_on_the_results": {"notes": ["By their coarse meshes of k-points, the list's energies can be several meV off.", "The opposed moments on Ti are too small to count in the order's name, and over 0.5 μB they would make it ferrimagnetic.", "This is the lowest state found from 18 collinear starts. The list's distances and energies, per Co, are from rougher runs with fewer k-points, on the structure relaxed from parallel spins. With the two compared states relaxed and with the full k-points, the best other state (spins opposed in 1/3 of the Co2–Co2 pairs at 2.91 Å, 1/3 of Co1–Co2 at 2.94 Å and 1/3 of Co1–Co1 at 3.01 Å) lies 67 meV per Co higher. The list leaves out further states, from +73 up.", "It is a half-metal, with its gap in the minority spin."]}}